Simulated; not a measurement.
{"formula": "CeMn4Al8", "space_group": "I4/mmm", "property": "magnetic ground state among collinear orders", "method": {"name": "r²SCAN", "program": "dft", "known_error": "On compounds of Ce, Yb and the actinides in our tests, it told rightly whether a magnet has a net moment or is an antiferromagnet in 29 of 41, and gave moments to 30 of 43 that have no magnetic order."}, "notes": ["The moments are spins alone, and a site's is that within a sphere whose radius is about 0.4 of its atom's shortest bond.", "r²SCAN leaves the 4f electron of trivalent Ce at the Fermi level, which can make an insulator a metal. A partly filled 4f shell has several states in r²SCAN, and a calculation can end in one that is up to 0.1 eV per atom above the lowest.", "r²SCAN can give a metal moments that are too large, or that the real one lacks, and can choose the wrong order.", "The moment on Ce is the spin alone, without the orbital moment, which opposes the spin and is usually larger."], "caution": "Some of these results are doubtful; see the notes after them.", "structure": {"cell": {"a": 8.974, "c": 5.103}, "sites": [["Ce", "2a", 0, 0, 0], ["Mn", "8f", 0.25, 0.25, 0.25], ["Al", "8i", 0.3446, 0, 0], ["Al", "8j", 0.2768, 0.5, 0]], "relaxed_in": "r²SCAN", "starting_structure": "a calculated one from the Materials Project"}, "values": {"magnetic_order": "antiferromagnetic", "kind_of_order_is_decided_in_this_method": true, "net_moment_μB_per_formula_unit": 0.0, "site_moments_μB": {"Ce": [0.6, -0.6], "Mn": [2.89, -2.89]}, "list_of_orders": [{"order": "Ce opposed to Mn (spins opposed in none of the Mn–Mn pairs at 2.59 Å, none at 4.45 Å, none at 5.17 Å and all of the Ce–Mn pairs at 3.40 Å) (0.8 μB on Ce)", "energy_meV_per_magnetic_atom": 0}, {"order": "the ground state's order (spins opposed in all of the Mn–Mn pairs at 2.59 Å, all at 4.45 Å, none at 5.17 Å and half of the Ce–Mn pairs at 3.40 Å)", "energy_meV_per_magnetic_atom": 0.6}, {"order": "spins opposed in half of the Mn–Mn pairs at 2.59 Å, half at 4.45 Å, all at 5.17 Å and half of the Ce–Mn pairs at 3.40 Å", "energy_meV_per_magnetic_atom": 14.4}]}, "ground_state": {"method": "r²SCAN", "program": "dft", "energy_above_hull_meV_per_atom": 1}, "notes_on_the_results": {"notes": ["By their coarse meshes of k-points, the list's energies can be several meV off.", "Mn spins are opposed in all of the Mn–Mn pairs at 2.55 Å. Ce spins are parallel out to 5.10 Å, and opposed in all of the Ce–Ce pairs at 6.84 Å and in none at 8.97 Å. The spins form (111) layers 1.0 Å apart, two up and two down.", "This is the lowest state found from 12 collinear starts. The list's distances and energies, per Ce or Mn atom, are from rougher runs with fewer k-points, on the structure relaxed from parallel spins. With the two compared states relaxed and with the full k-points, this state lies 7.4 meV per Ce or Mn atom below the state that parallel spins led to. The order that is lowest in the list ends 7.4 meV per Ce or Mn atom above this one. Some spins of a parallel start turned over by themselves, so there is no relaxed parallel state to compare with. The list leaves out further states, from +37 up."]}}